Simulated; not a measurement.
{"formula": "SmRu2Ge2", "space_group": "I4/mmm", "property": "Bader charges", "method": {"name": "r²SCAN, with Bader's analysis of the density", "program": "our DFT code", "known_error": "In our tests on ten compounds of lanthanides with 4f in the core, our DFT code's charge on the lanthanide was 0.03 to 0.08 e higher than VASP's, and no other element's differed by more."}, "notes": ["A Bader charge is not an oxidation state: in a salt it's usually smaller, and in an alloy it also counts how the atoms share the space.", "Our own script averages the atoms' charges, and gives any maximum of the density on a bond between two like atoms of a non-metal or metalloid to those atoms.", "Electrons between the atoms, as in an electride, count as an atom's unless the density has a maximum there.", "The remaining notes are on the crystal's structure and ground state.", "Sm is calculated as trivalent, with its 4f electrons held in the core, so their moment and levels are left out. Its PAW file is pslibrary's, regenerated with an added f projector that was set by agreement with VASP."], "values": {"mean_charges_e": {"Sm": 1.66, "Ru": -0.63, "Ge": -0.2}, "mean_basin_volumes_Å3": {"Sm": 18.3, "Ru": 18.9, "Ge": 16.9}}, "structure": {"cell": {"a": 4.259, "c": 9.913}, "sites": [["Sm", "2a", 0, 0, 0], ["Ru", "4d", 0, 0.5, 0.25], ["Ge", "4e", 0, 0, 0.3675]], "relaxed_in": "r²SCAN", "starting_structure": "a measured one from the Crystallography Open Database"}, "ground_state": {"method": "r²SCAN", "program": "our DFT code", "energy_above_hull_meV_per_atom": 0, "magnetic_order_without_4f_moments": "none"}, "run_times": {"this_property": ["Our DFT code, r²SCAN single point with Bader charges (5 atoms, 972 k-points): 16 s on 4 vCPUs (AMD EPYC)."]}}